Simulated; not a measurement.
{"formula": "FeTeSe", "space_group": "Pmn2_1", "property": "relaxed structure and formation energy", "method": {"name": "r²SCAN", "program": "dft", "known_error": "On magnetic metals in our tests, it missed measured formation enthalpies by 0.08 eV per atom and volumes by 2% on average. Its competing phases and elements may have used any of our builds. Put on one zero, their energies agreed within 0.13 meV per atom in nine of ten, but about one magnetic run in fifty ended in another state."}, "notes": ["A learned potential took the relaxation's first steps, and DFT finished it. No distortion of lower symmetry was looked for, except any that an order of spins or orbitals brings, so the crystal may be unstable against one.", "The values with spin–orbit coupling rest on a further run, with no atom moved and the spins started along c. All the others leave it out.", "The hull is built from a list of measured and predicted phases of these elements, in the same method. Most of those were relaxed by a learned potential and then loosely by DFT, which in a few left the potential's cell as it was.", "In our tests the cohesive energies of 22 transition metals missed by 0.4 eV per atom on average, and a compound carries its elements' errors in proportion.", "The states at the Fermi level are averaged over about 0.1 eV.", "Our list of phases has no other structure of this formula, so none was compared.", "Without a U, r²SCAN can turn an insulating sulfide or selenide with moments into a metal, as r²SCAN did GaV₄S₈ in our tests, though most such metals had no gap in HSE06 either.", "r²SCAN can give a metal moments that are too large, or that the real one lacks, and can choose the wrong order."], "structure": {"cell": {"a": 3.887, "b": 6.415, "c": 5.379}, "sites": [["Fe", "2a", 0, 0.2335, 0], ["Te", "2a", 0, 0.6256, 0.1841], ["Se", "2a", 0, 0.8793, 0.7942]], "relaxed_in": "r²SCAN", "before_relaxation": {"source": "a calculated one from the Open Quantum Materials Database", "space_group": "Pmn2_1", "cell": {"a": 3.744, "b": 6.002, "c": 5.032}, "sites": [["Fe", "2a", 0, 0.2385, 0], ["Te", "2a", 0, 0.6193, 0.2148], ["Se", "2a", 0, 0.8893, 0.7728]]}}, "values": {"formation_energy_eV_per_atom": -0.164, "energy_above_hull_meV_per_atom": 111, "cohesive_energy_eV_per_atom": 3.32, "band_gap_eV": 0.0, "states_at_fermi_level_per_eV_per_atom": 0.29, "unenhanced_sommerfeld_coefficient_mJ_per_K2_per_mol_of_atoms": 0.69, "density_g_per_cm3": 6.5, "volume_Å3_per_atom": 22.36, "magnetic_order": "antiferromagnetic", "kind_of_order_is_decided_in_this_method": true, "net_moment_μB_per_formula_unit": 0.0, "formation_energy_with_spin_orbit_eV_per_atom": -0.161, "band_gap_with_spin_orbit_eV": 0.0, "states_at_fermi_level_with_spin_orbit_per_eV_per_atom": 0.3, "dimensions_of_bonding": 3, "is_polar": true, "nearest_neighbours_Å": {"Fe–Se": 2.53, "Te–Se": 2.65}, "neighbours": {"Fe": "3 Se (1 at 2.53 and 2 at 2.61 Å) and 3 Te (1 at 2.70 and 2 at 2.74 Å) [FeSe₃Te₃ octahedron, angles 85 to 96°]", "Te": "1 Se at 2.65 Å and 3 Fe (1 at 2.70 and 2 at 2.74 Å)", "Se": "3 Fe (1 at 2.53 and 2 at 2.61 Å) and 1 Te at 2.65 Å"}, "shortest_distances_of_other_pairs_Å": {"Fe–Fe": 3.89}, "lowest_mixture_of_other_formulas": [{"formula": "Fe4Se5", "space_group": "P4/n", "share_of_atoms": 0.6, "formation_energy_eV_per_atom": -0.429, "structure_is_from": "our own calculations"}, {"formula": "Te", "share_of_atoms": 0.267}, {"formula": "FeTe", "space_group": "Cmme", "share_of_atoms": 0.133, "formation_energy_eV_per_atom": -0.134, "structure_is_from": "the Materials Project"}], "energy_above_that_mixture_meV_per_atom": 111}, "notes_on_the_results": {"notes": ["Through its 3 Se, Fe shares corners with 6 Fe (Fe–Se–Fe 96 to 121°). That count leaves out Te.", "The formation energy is relative to ferromagnetic bcc Fe, trigonal Te and trigonal Se.", "Its electrons could fill whole bands, but these overlap the next by at least 0.96 eV."]}, "run_times": {"relaxation_and_ground_state": ["The learned potential PET-OMat, first guess at the structure, which DFT may not use (6 atoms): 8 s on 4 vCPUs (Intel Xeon).", "r²SCAN single point, 15 runs: from 10 s (6 atoms, 96 k-points, light settings) to 42 s (12 atoms, 120 k-points, spin-polarised, light settings) on 4 vCPUs (Intel Xeon), summing to 7.1 min.", "r²SCAN single point, 5 runs (spin-polarised): from 7 s (12 atoms, 144 k-points, light settings) to 38 s (6 atoms, 672 k-points) on 16 vCPUs, summing to 86 s.", "r²SCAN relaxation (6 atoms, 160 k-points, 7 steps): 27 s on 4 vCPUs (Intel Xeon).", "r²SCAN relaxation, 5 runs (6 atoms, spin-polarised): from 7 s to 23 s (both of those: 320 k-points, 2 steps) on 16 vCPUs, summing to 84 s.", "r²SCAN single point with band energies (6 atoms, 672 k-points, bands at 452 k-points, spin-polarised): 60 s on 16 vCPUs (Intel Xeon).", "r²SCAN single point with density of states (6 atoms, 180 k-points, 1,440-point k-mesh for the density of states, spin-polarised): 10 s on 16 vCPUs (AMD EPYC).", "r²SCAN+SOC single point with density of states (6 atoms, 180 k-points, 1,440-point k-mesh for the density of states): 1.7 min on 16 vCPUs (Intel Xeon).", "Together these used 2.0 vCPU-hours."]}}